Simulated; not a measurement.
{"formula": "KSrCuBr5", "space_group": "C2/c", "property": "orbital make-up of the electronic states", "method": {"name": "r²SCAN+U+rVV10 (U = 3 eV on Cu), with Löwdin's projections of the states", "program": "our DFT code", "known_error": "In our tests on eleven compounds of Cr to Ni, VASP's U, which acts on other orbitals than our DFT code's, gave the d states 1 to 9 points more of the valence edge, in one made the lowest empty state another band's, and moved the d states' centre up by up to 0.4 eV and the anion's p down by up to 0.6 in the five where those were compared, while another choice of orbitals often changes a share by 10 to 60% of itself."}, "notes": ["Our DFT code projects the states on free atoms' orbitals, made orthogonal by Löwdin's method, and our own script averages over energy, so counts and shares are approximate.", "A shell's centre is the mean energy of the middle 80% of its filled states, over all its element's atoms, and its marks are the means around their 10% and 90% points. Its count includes its share of the bonds, so a formally empty shell has one too.", "Energies are from the valence-band top, and states are counted down to −12 eV, or −17 for K 3p and Br 4p. A shell may have gaps between its marks, so its centre is a mean and needn't be a level. Weight in a distant band can pull a mark far out, and the centre too.", "The U lowers the filled states of the shell that it acts on and raises the empty ones, so these figures depend on its size.", "The shares of the highest filled and the lowest empty state are means over any states that are degenerate with them. Those within 0.3 eV can differ, since a flatter band nearby can outweigh that state.", "The rest of the states lies in shells that aren't named, such as most elements' outer s, or in no orbital, as between the atoms. Most metals' empty p shells aren't projected on, so their neighbours' counts and shares take in part of that weight.", "The empty d shell of Sr is projected on for the shares, and not for the counts.", "The d shell of Sr is wide enough to take in part of the neighbours' states, so its weight in the filled states can be too high.", "These states are calculated without spin–orbit coupling, which would split Br 4p.", "The remaining notes are on the crystal's structure and ground state.", "In our tests on five chlorides and bromides, the gap in r²SCAN with a U was up to 1.5 eV too narrow.", "r²SCAN+U+rVV10 can choose the wrong magnetic order, or give one to a crystal that really has none."], "caution": "The crystal's structure or ground state is in some doubt; see the notes after the results.", "structure": {"cell": {"a": 8.942, "b": 13.066, "c": 10.473, "beta": 114.54}, "sites": [["K", "4e", 0, 0.3426, 0.25], ["Sr", "4a", 0, 0, 0], ["Cu", "4e", 0, 0.6737, 0.25], ["Br", "4e", 0, 0.1, 0.25], ["Br", "8f", 0.1002, 0.2148, 0.6209], ["Br", "8f", 0.1435, 0.4439, 0.9353]], "relaxed_in": "r²SCAN+U+rVV10 (U = 3 eV on Cu)", "starting_structure": "a calculated one from the Alexandria database"}, "values": {"filled_shells": {"K 3p": {"electrons_per_atom": 6.0, "centre_eV": -11.94, "lower_mark_eV": -12.0, "upper_mark_eV": -11.9}, "Cu 3d": {"electrons_per_atom": 9.4, "centre_eV": -3.21, "lower_mark_eV": -4.3, "upper_mark_eV": -1.2}, "Br 4p": {"electrons_per_atom": 5.7, "centre_eV": -1.11, "lower_mark_eV": -2.8, "upper_mark_eV": -0.2}}, "shares_within_0.3_eV_of_the_valence_band_top_percent": {"Br 4p": 91, "Cu 3d": 7, "Sr 4d": 1, "the rest": 1}, "shares_within_0.3_eV_of_the_conduction_band_bottom_percent": {"Cu 3d": 49, "Br 4p": 47, "Sr 4d": 1, "the rest": 3}, "shares_of_the_highest_filled_state_percent": {"Br 4p": 90, "Cu 3d": 9, "the rest": 1}, "shares_of_the_lowest_empty_state_percent": {"Cu 3d": 50, "Br 4p": 45, "Sr 4d": 2, "the rest": 3}}, "ground_state": {"method": "r²SCAN+U+rVV10", "program": "our DFT code", "energy_above_hull_meV_per_atom": 103, "magnetic_order": "antiferromagnetic"}, "notes_on_the_results": {"notes": ["The highest energy at which K 3p holds most of the states is −11.86 eV, and the next band begins 7.05 eV above that.", "The remaining notes are on the crystal's structure and ground state.", "The electrons with a U may settle in several states, and this is the lowest that a search found in this cell."]}, "run_times": {"this_property": ["Our DFT code, r²SCAN+U+rVV10 single point with density of states, 2 runs (16 atoms, 75 k-points, 384-point k-mesh for the density of states, spin-polarised): 2.2 min each on 16 vCPUs (AMD EPYC).", "Of these, the runs added for the analysis of the shells (methods run: r²SCAN+U+rVV10) used 35 vCPU-minutes.", "Of these, the runs added for the analysis of the band edges (methods run: r²SCAN+U+rVV10) used 35 vCPU-minutes.", "A calculation may also rest on runs that weren't added for it."]}}